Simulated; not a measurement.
{"material": "NbB on Ge(111)", "family": "metallic compounds on silicon and germanium", "design": {"semiconductor": "Ge", "face": "(111)", "contact": "NbB"}, "name": "NbB on Ge(111)", "semiconductor": "Ge", "semiconductor_face": "(111)", "contact": "NbB", "contact_structure": "relaxed from COD 1511254", "contact_space_group": "Cmcm", "spin": "none, so any magnetic order is left out", "terminating_element": null, "segregated_element": null, "method": "Periodic cells of alternating semiconductor and contact, each with two interfaces and its own orientation of the contact, which takes the strain. The learned potential PET-MAD chose each cell's endings and arrangement. Our DFT code then relaxed all but the semiconductor's middle in r²SCAN (PAW, 480 eV). A barrier joins r²SCAN's Fermi level to the bulk's HSE06 band edges through the electrostatic potential in that middle, with spin–orbit coupling in the valence edge. It and the interface energy are means of the cell's two interfaces. The interface energy is against the bulk semiconductor and the strained contact, whose strain energy is the learned potential's, at the chemical potentials given, which are in the middle of any range that is left free, and against the pure element for any added atoms. That with no reservoir has each cell at the potentials that favour it least, of those that the two crystals allow. A relaxation has settled once its forces are under 0.12 eV/Å and the next step promises under 0.03 eV, or once they are under 0.35 eV/Å and two steps have gained under 0.03 eV.", "check_against_measurements": {"summary": "This method failed its comparison with measurements on such contacts. Against published barriers of 12 compound contacts on Si and Ge, half of them sputtered nitrides and most with one reading, it was 0.30 eV off (root mean square). The difference between two contacts was 0.36 eV off, which is worse than the 0.26 eV of predicting none, and had the right sign in only 7 of 18 pairs that differ by 0.2 eV or more. Three of the nitrides, including the worst miss, had an amorphous layer at the interface, which the calculation lacks, but it fails without them too. SiGe and interface energies are unchecked. So these values are this method's, and aren't known to be a real contact's.", "properties": {}}, "known_limit": "In the comparison with measurements, six of the seven contacts on Ge whose electron barriers were calculated under 0.35 eV measure 0.49 to 0.60 eV. So a low calculated electron barrier on Ge, or a high one for holes, is probably not a real contact's.", "notes": ["every interface is clean and at 0 K; the search lets the outer 3 to 4 Å of each crystal mix, which for a reactive metal can take up most or all of the contact, as that may be only 11 Å thick", "the search is short and can miss the lowest arrangement, and the barriers have no image lowering or band bending", "the k-mesh is shifted to leave out the zone's centre, so states at a band's very edge aren't sampled; a negative barrier means that the Fermi level lies in the band, and its size is rough", "VASP supplied the band edges' small steps from the k-mesh to the true extrema, and the spin–orbit shift"], "caution": "Some of these results are doubtful; see the notes after them.", "electron_barrier_eV": 0.63, "hole_barrier_eV": 0.03, "hse06_band_gap_eV": 0.65, "interface_energy_J_per_m2": 1.26, "interface_energy_with_no_reservoir_J_per_m2": 1.93, "values_are": "means over the cells", "cells_without_a_result": 0, "barrier_standard_error_eV": 0.17, "barrier_standard_error_is": "from the difference between a cell's two interfaces", "chemical_potentials_against_the_elements_eV": {"Ge": 0.0, "Nb": -0.85, "B": -0.85}, "cells": [{"contact_face": "(010)", "contact_strains_percent": [5.4, -5.0], "area_angstrom2": 41.8, "formula": "B24Ge43Nb25", "electron_barrier_eV": 0.55, "hole_barrier_eV": 0.1, "interface_energy_J_per_m2": 1.2, "rough_electron_barriers_at_the_semiconductors_upper_and_lower_faces_from_the_field_in_its_middle_eV": [0.22, 0.89], "k_mesh": [4, 4, 1], "largest_force_eV_per_angstrom": 0.055, "relaxation_settled": true, "thickest_mixed_layer_angstrom": 0.2, "contact_atoms": 49, "contact_atoms_over_3.6_angstrom_from_the_semiconductors": 31, "structure_from_the_learned_potential": {"lattice_angstrom": [[0.0, 6.951, 0.0], [-6.02, -3.476, 0.0], [2.59, 2.659, 36.709]], "species": ["Nb", "Nb", "Nb", "Nb", "B", "B", "B", "B", "B", "B", "B", "B", "Nb", "Nb", "Nb", "Nb", "Ge", "Ge", "Ge", "Ge", "Ge", "Ge", "Ge", "Ge", "Ge", "Ge", "Ge", "Ge", "Ge", "Ge", "Ge", "Ge", "Ge", "Ge", "Ge", "Ge", "Ge", "Ge", "Ge", "Ge", "Ge", "Ge", "Ge", "Ge", "Ge", "Ge", "Ge", "Ge", "Ge", "Ge", "Ge", "Ge", "Ge", "Ge", "Ge", "Ge", "Nb", "Ge", "Ge", "Ge", "Nb", "Nb", "Nb", "Nb", "B", "B", "B", "B", "B", "B", "B", "B", "Nb", "Nb", "Nb", "Nb", "Nb", "Nb", "Nb", "Nb", "B", "B", "B", "B", "B", "B", "B", "B", "Nb", "Nb", "Nb", "Nb"], "cartesian_positions_angstrom": [[-1.218, 5.691, -15.258], [-5.73, -0.396, -15.258], [-2.717, 1.345, -15.258], [-4.224, 3.955, -15.257], [-4.976, 1.779, -14.492], [-0.465, 0.914, -14.465], [-3.468, -0.834, -14.465], [-1.968, 3.515, -14.465], [-5.731, 3.085, -13.584], [-4.221, 0.471, -13.584], [-1.216, 2.217, -13.546], [-2.716, 4.816, -13.545], [-0.408, 4.416, -12.696], [-3.524, 2.616, -12.686], [-4.975, -1.699, -12.666], [-1.965, 0.045, -12.666], [-2.653, 4.724, -11.126], [-1.261, 2.312, -11.125], [-4.2, 0.43, -11.088], [-5.751, 3.118, -11.088], [-1.942, 3.514, -8.754], [-4.002, 0.052, -8.603], [-5.972, 3.458, -8.601], [-3.97, 4.649, -7.816], [-1.972, 1.193, -7.814], [-6.002, 1.168, -7.762], [-2.007, 1.158, -5.325], [-4.013, -2.317, -5.325], [0.0, 4.634, -5.325], [0.0, 2.317, -4.506], [-2.007, 5.793, -4.506], [-4.013, 2.317, -4.506], [0.0, 2.317, -2.048], [-2.007, -1.158, -2.048], [-4.013, 2.317, -2.048], [-4.013, 0.0, -1.229], [0.0, 6.951, -1.229], [-2.007, 3.476, -1.229], [-4.013, 0.0, 1.229], [0.0, 0.0, 1.229], [-2.007, 3.476, 1.229], [-2.007, 1.158, 2.048], [-4.013, 4.634, 2.048], [0.0, 4.634, 2.048], [-2.007, 1.158, 4.506], [-4.013, -2.317, 4.506], [0.0, 4.634, 4.506], [0.0, 2.317, 5.325], [-2.007, 5.793, 5.325], [-4.013, 2.317, 5.325], [-3.988, 2.369, 7.777], [-1.956, 5.793, 7.781], [-5.98, -1.134, 7.818], [-3.957, 0.039, 8.543], [-6.0, 3.47, 8.69], [-2.003, 3.499, 8.694], [-0.862, 1.844, 10.91], [-3.887, 0.097, 10.985], [-5.514, 2.887, 11.124], [-2.281, 4.239, 11.132], [-0.063, 4.055, 12.614], [-4.568, -2.049, 12.613], [-1.701, -0.391, 12.624], [-3.219, 2.231, 12.626], [-0.885, 1.829, 13.4], [-2.383, 4.426, 13.54], [-5.405, 2.708, 13.542], [-3.895, 0.091, 13.569], [-0.136, 0.536, 14.401], [-1.63, 3.124, 14.401], [-3.137, -1.22, 14.461], [-4.651, 1.403, 14.463], [-5.405, -0.78, 15.19], [-2.382, 0.965, 15.194], [-0.884, 5.306, 15.22], [-3.894, 3.569, 15.22], [-1.634, 3.132, 17.057], [-4.645, 1.398, 17.067], [-3.139, -1.211, 17.067], [-0.132, 0.53, 17.058], [-3.893, 3.568, 17.833], [-0.882, 5.306, 17.833], [-5.397, -0.776, 17.832], [-2.388, 0.961, 17.832], [-3.138, 2.266, 18.825], [-0.13, 4.002, 18.825], [-4.645, -2.079, 18.825], [-1.634, -0.341, 18.825], [-5.397, 2.701, 19.597], [-2.387, 4.438, 19.592], [-0.882, 1.831, 19.592], [-3.892, 0.095, 19.595]]}, "structure_relaxed_in_r2scan": {"lattice_angstrom": [[0.0, 6.951, 0.0], [-6.02, -3.476, 0.0], [2.54, 2.594, 36.758]], "species": ["Nb", "Nb", "Nb", "Nb", "B", "B", "B", "B", "B", "B", "B", "B", "Nb", "Nb", "Nb", "Nb", "Ge", "Ge", "Ge", "Ge", "Ge", "Ge", "Ge", "Ge", "Ge", "Ge", "Ge", "Ge", "Ge", "Ge", "Ge", "Ge", "Ge", "Ge", "Ge", "Ge", "Ge", "Ge", "Ge", "Ge", "Ge", "Ge", "Ge", "Ge", "Ge", "Ge", "Ge", "Ge", "Ge", "Ge", "Ge", "Ge", "Ge", "Ge", "Ge", "Ge", "Nb", "Ge", "Ge", "Ge", "Nb", "Nb", "Nb", "Nb", "B", "B", "B", "B", "B", "B", "B", "B", "Nb", "Nb", "Nb", "Nb", "Nb", "Nb", "Nb", "Nb", "B", "B", "B", "B", "B", "B", "B", "B", "Nb", "Nb", "Nb", "Nb"], "cartesian_positions_angstrom": [[-1.174, 5.725, -15.31], [-5.693, -0.358, -15.315], [-2.676, 1.384, -15.309], [-4.174, 3.992, -15.312], [-4.934, 1.816, -14.554], [-0.422, 0.954, -14.533], [-3.428, -0.796, -14.53], [-1.925, 3.556, -14.508], [-5.686, 3.123, -13.646], [-4.186, 0.506, -13.646], [-1.17, 2.255, -13.605], [-2.677, 4.856, -13.603], [-0.361, 4.461, -12.73], [-3.489, 2.647, -12.718], [-4.933, -1.666, -12.743], [-1.928, 0.088, -12.733], [-2.596, 4.74, -11.128], [-1.239, 2.405, -11.123], [-4.131, 0.395, -11.116], [-5.751, 3.21, -11.116], [-1.954, 3.5, -8.695], [-4.001, 0.052, -8.631], [-5.974, 3.453, -8.626], [-3.965, 4.637, -7.81], [-1.969, 1.184, -7.806], [-5.994, 1.157, -7.764], [-2.007, 1.158, -5.325], [-4.013, -2.317, -5.325], [0.0, 4.634, -5.325], [0.0, 2.317, -4.506], [-2.007, 5.793, -4.506], [-4.013, 2.317, -4.506], [0.0, 2.317, -2.048], [-2.007, -1.158, -2.048], [-4.013, 2.317, -2.048], [-4.013, 0.0, -1.229], [0.0, 6.951, -1.229], [-2.007, 3.476, -1.229], [-4.013, 0.0, 1.229], [0.0, 0.0, 1.229], [-2.007, 3.476, 1.229], [-2.007, 1.158, 2.048], [-4.013, 4.634, 2.048], [0.0, 4.634, 2.048], [-2.007, 1.158, 4.506], [-4.013, -2.317, 4.506], [0.0, 4.634, 4.506], [0.0, 2.317, 5.325], [-2.007, 5.793, 5.325], [-4.013, 2.317, 5.325], [-3.963, 2.37, 7.771], [-1.938, 5.812, 7.771], [-5.971, -1.12, 7.837], [-3.934, 0.042, 8.558], [-5.968, 3.461, 8.704], [-1.989, 3.523, 8.704], [-0.84, 1.815, 10.912], [-3.89, 0.063, 10.986], [-5.52, 2.828, 11.146], [-2.296, 4.228, 11.146], [-0.103, 4.004, 12.658], [-4.599, -2.093, 12.651], [-1.684, -0.398, 12.66], [-3.192, 2.222, 12.674], [-0.891, 1.798, 13.451], [-2.378, 4.396, 13.575], [-5.419, 2.683, 13.578], [-3.9, 0.064, 13.584], [-0.145, 0.507, 14.465], [-1.635, 3.095, 14.463], [-3.141, -1.243, 14.494], [-4.657, 1.37, 14.494], [-5.398, -0.803, 15.225], [-2.401, 0.928, 15.23], [-0.893, 5.277, 15.251], [-3.896, 3.541, 15.242], [-1.64, 3.102, 17.082], [-4.654, 1.367, 17.082], [-3.15, -1.241, 17.086], [-0.138, 0.507, 17.079], [-3.902, 3.54, 17.832], [-0.889, 5.278, 17.835], [-5.402, -0.801, 17.836], [-2.399, 0.931, 17.836], [-3.148, 2.236, 18.843], [-0.134, 3.973, 18.849], [-4.652, -2.107, 18.846], [-1.646, -0.368, 18.847], [-5.407, 2.672, 19.594], [-2.395, 4.409, 19.591], [-0.893, 1.802, 19.592], [-3.897, 0.067, 19.608]]}}, {"contact_face": "(010)", "contact_strains_percent": [5.6, 5.4], "area_angstrom2": 69.7, "formula": "B36Ge72Nb48", "electron_barrier_eV": 0.7, "hole_barrier_eV": -0.05, "interface_energy_J_per_m2": 1.33, "k_mesh": [4, 4, 1], "largest_force_eV_per_angstrom": 0.048, "relaxation_settled": true, "thickest_mixed_layer_angstrom": 0.0, "contact_atoms": 84, "contact_atoms_over_3.6_angstrom_from_the_semiconductors": 60, "structure_from_the_learned_potential": {"lattice_angstrom": [[0.0, 6.951, 0.0], [-10.033, -3.476, 0.0], [1.088, 3.012, 38.142]], "species": ["B", "B", "B", "B", "B", "B", "Nb", "Nb", "Nb", "Nb", "Nb", "Nb", "Nb", "Nb", "Nb", "Nb", "Nb", "Nb", "Ge", "Ge", "Ge", "Ge", "Ge", "Ge", "Ge", "Ge", "Ge", "Ge", "Ge", "Ge", "Ge", "Ge", "Ge", "Ge", "Ge", "Ge", "Ge", "Ge", "Ge", "Ge", "Ge", "Ge", "Ge", "Ge", "Ge", "Ge", "Ge", "Ge", "Ge", "Ge", "Ge", "Ge", "Ge", "Ge", "Ge", "Ge", "Ge", "Ge", "Ge", "Ge", "Ge", "Ge", "Ge", "Ge", "Ge", "Ge", "Ge", "Ge", "Ge", "Ge", "Ge", "Ge", "Ge", "Ge", "Ge", "Ge", "Ge", "Ge", "Ge", "Ge", "Ge", "Ge", "Ge", "Ge", "Ge", "Ge", "Ge", "Ge", "Ge", "Ge", "Nb", "Nb", "Nb", "Nb", "Nb", "Nb", "Nb", "Nb", "Nb", "Nb", "Nb", "Nb", "B", "B", "B", "B", "B", "B", "B", "B", "B", "B", "B", "B", "Nb", "Nb", "Nb", "Nb", "Nb", "Nb", "Nb", "Nb", "Nb", "Nb", "Nb", "Nb", "B", "B", "B", "B", "B", "B", "B", "B", "B", "B", "B", "B", "Nb", "Nb", "Nb", "Nb", "Nb", "Nb", "Nb", "Nb", "Nb", "Nb", "Nb", "Nb", "B", "B", "B", "B", "B", "B"], "cartesian_positions_angstrom": [[-1.989, 0.235, -14.281], [-8.674, 3.709, -14.266], [-5.337, 0.233, -14.266], [-8.678, 0.233, -14.249], [-5.332, 3.708, -14.249], [-1.989, 3.709, -14.249], [-0.316, 1.962, -13.58], [-3.663, 1.962, -13.58], [-0.318, 5.457, -13.574], [-3.66, 5.458, -13.573], [-7.008, 1.969, -13.574], [-7.004, -1.506, -13.573], [-1.985, 0.235, -11.832], [-8.699, 3.705, -11.78], [-5.305, 0.229, -11.777], [-8.657, 0.224, -11.705], [-5.349, 3.699, -11.705], [-1.986, 3.709, -11.684], [-0.313, 1.975, -10.831], [-3.66, 1.973, -10.832], [-7.015, 1.962, -10.826], [-0.314, 5.44, -10.801], [-6.992, -1.513, -10.824], [-3.656, 5.44, -10.801], [-8.11, 0.04, -8.788], [-5.918, 3.519, -8.79], [-1.995, 3.527, -8.798], [-9.974, 3.497, -8.708], [-4.061, 0.02, -8.708], [-2.002, 1.204, -7.845], [-7.941, -2.29, -7.822], [-6.092, 1.189, -7.82], [-0.035, 4.639, -7.752], [-3.959, 4.638, -7.754], [-8.027, -2.317, -5.325], [-4.013, 4.634, -5.325], [-6.02, 1.158, -5.325], [0.0, 4.634, -5.325], [-2.007, 1.158, -5.325], [-6.02, -1.158, -4.506], [-2.007, 5.793, -4.506], [-4.013, 2.317, -4.506], [-8.027, 2.317, -4.506], [0.0, 2.317, -4.506], [-6.02, -1.158, -2.048], [-2.007, 5.793, -2.048], [-4.013, 2.317, -2.048], [-8.027, 2.317, -2.048], [0.0, 2.317, -2.048], [-4.013, 0.0, -1.229], [0.0, 6.951, -1.229], [-2.007, 3.476, -1.229], [-6.02, 3.476, -1.229], [-8.027, 0.0, -1.229], [-4.013, 0.0, 1.229], [0.0, 6.951, 1.229], [-2.007, 3.476, 1.229], [-6.02, 3.476, 1.229], [-8.027, 0.0, 1.229], [-2.007, 1.158, 2.048], [-8.027, -2.317, 2.048], [0.0, 4.634, 2.048], [-4.013, 4.634, 2.048], [-6.02, 1.158, 2.048], [-2.007, 1.158, 4.506], [-8.027, -2.317, 4.506], [0.0, 4.634, 4.506], [-4.013, 4.634, 4.506], [-6.02, 1.158, 4.506], [0.0, 2.317, 5.325], [-6.02, -1.158, 5.325], [-8.027, 2.317, 5.325], [-2.007, 5.793, 5.325], [-4.013, 2.317, 5.325], [-4.05, 2.317, 7.749], [-7.972, 2.308, 7.762], [-0.087, 2.29, 7.811], [-1.938, 5.765, 7.83], [-6.04, -1.197, 7.848], [-8.103, -0.025, 8.725], [-3.977, -0.015, 8.712], [-6.006, 3.431, 8.798], [-9.937, 3.434, 8.785], [-2.097, 3.437, 8.793], [-0.889, 4.991, 10.815], [-7.587, 1.51, 10.8], [-4.247, 1.515, 10.796], [-0.915, 1.514, 10.817], [-7.593, -1.966, 10.819], [-4.245, 4.975, 10.828], [-5.923, 3.246, 11.674], [-2.559, 3.253, 11.688], [-9.278, 3.255, 11.703], [-9.24, -0.226, 11.755], [-2.596, -0.23, 11.78], [-5.91, -0.232, 11.824], [-0.9, 4.985, 13.564], [-0.904, 1.503, 13.564], [-7.589, 1.494, 13.564], [-7.592, -1.96, 13.568], [-4.247, 1.492, 13.566], [-4.245, 4.991, 13.573], [-5.919, 3.242, 14.236], [-2.575, 3.243, 14.236], [-9.262, 3.243, 14.238], [-9.267, -0.233, 14.25], [-2.571, -0.234, 14.258], [-5.921, -0.235, 14.27], [-4.245, -0.232, 15.329], [-4.247, 3.242, 15.318], [-7.593, -0.232, 15.327], [-7.59, 3.243, 15.317], [-0.903, 3.244, 15.317], [-0.9, -0.232, 15.32], [-5.918, -1.977, 16.02], [-5.918, 1.512, 16.019], [-9.262, -1.972, 16.017], [-9.262, 1.508, 16.017], [-2.573, 1.51, 16.018], [-2.572, 4.977, 16.018], [-4.246, -0.231, 17.84], [-4.246, 3.245, 17.837], [-7.591, -0.231, 17.839], [-7.59, 3.245, 17.837], [-0.902, 3.245, 17.836], [-0.901, -0.23, 17.837], [-5.919, -1.97, 18.538], [-5.919, 1.506, 18.537], [-9.263, -1.97, 18.536], [-9.263, 1.506, 18.535], [-2.574, 1.506, 18.536], [-2.574, 4.982, 18.536], [-4.246, 4.982, 19.594], [-4.246, 1.506, 19.594], [-7.59, -1.97, 19.594], [-7.591, 1.506, 19.593], [-0.902, 1.506, 19.592], [-0.902, 4.982, 19.592], [-5.918, 3.243, 20.295], [-5.917, -0.232, 20.295], [-9.262, 3.243, 20.295], [-9.261, -0.232, 20.292], [-2.574, -0.232, 20.295], [-2.573, 3.244, 20.292], [-4.246, 4.987, 22.114], [-4.246, 1.505, 22.114], [-7.59, -1.971, 22.114], [-7.59, 1.511, 22.114], [-0.902, 1.502, 22.112], [-0.901, 4.991, 22.112], [-5.92, 3.243, 22.812], [-5.917, -0.232, 22.812], [-9.264, 3.245, 22.812], [-9.261, -0.232, 22.803], [-2.574, -0.231, 22.813], [-2.576, 3.244, 22.803]]}, "structure_relaxed_in_r2scan": {"lattice_angstrom": [[0.0, 6.951, 0.0], [-10.033, -3.476, 0.0], [1.045, 2.284, 38.333]], "species": ["B", "B", "B", "B", "B", "B", "Nb", "Nb", "Nb", "Nb", "Nb", "Nb", "Nb", "Nb", "Nb", "Nb", "Nb", "Nb", "Ge", "Ge", "Ge", "Ge", "Ge", "Ge", "Ge", "Ge", "Ge", "Ge", "Ge", "Ge", "Ge", "Ge", "Ge", "Ge", "Ge", "Ge", "Ge", "Ge", "Ge", "Ge", "Ge", "Ge", "Ge", "Ge", "Ge", "Ge", "Ge", "Ge", "Ge", "Ge", "Ge", "Ge", "Ge", "Ge", "Ge", "Ge", "Ge", "Ge", "Ge", "Ge", "Ge", "Ge", "Ge", "Ge", "Ge", "Ge", "Ge", "Ge", "Ge", "Ge", "Ge", "Ge", "Ge", "Ge", "Ge", "Ge", "Ge", "Ge", "Ge", "Ge", "Ge", "Ge", "Ge", "Ge", "Ge", "Ge", "Ge", "Ge", "Ge", "Ge", "Nb", "Nb", "Nb", "Nb", "Nb", "Nb", "Nb", "Nb", "Nb", "Nb", "Nb", "Nb", "B", "B", "B", "B", "B", "B", "B", "B", "B", "B", "B", "B", "Nb", "Nb", "Nb", "Nb", "Nb", "Nb", "Nb", "Nb", "Nb", "Nb", "Nb", "Nb", "B", "B", "B", "B", "B", "B", "B", "B", "B", "B", "B", "B", "Nb", "Nb", "Nb", "Nb", "Nb", "Nb", "Nb", "Nb", "Nb", "Nb", "Nb", "Nb", "B", "B", "B", "B", "B", "B"], "cartesian_positions_angstrom": [[-1.93, 0.748, -14.39], [-8.624, 4.232, -14.391], [-5.272, 0.758, -14.396], [-8.623, 0.758, -14.349], [-5.277, 4.235, -14.372], [-1.932, 4.236, -14.344], [-0.265, 2.487, -13.705], [-3.597, 2.485, -13.72], [-0.247, 5.981, -13.651], [-3.608, 5.977, -13.67], [-6.93, 2.493, -13.69], [-6.953, -0.986, -13.712], [-1.937, 0.764, -11.966], [-8.63, 4.238, -11.963], [-5.278, 0.752, -11.961], [-8.582, 0.75, -11.818], [-5.291, 4.232, -11.899], [-1.94, 4.211, -11.753], [-0.237, 2.46, -10.953], [-3.639, 2.454, -10.976], [-6.927, 2.501, -10.862], [-0.251, 5.984, -10.824], [-6.943, -1.014, -10.926], [-3.628, 5.988, -10.836], [-8.099, 0.008, -8.74], [-6.077, 3.398, -8.621], [-2.012, 3.536, -8.864], [-10.09, 3.376, -8.511], [-4.016, -0.101, -8.524], [-2.033, 1.211, -7.841], [-8.068, -2.323, -7.822], [-6.071, 1.075, -7.79], [-0.07, 4.56, -7.719], [-4.002, 4.533, -7.759], [-8.027, -2.317, -5.325], [-4.013, 4.634, -5.325], [-6.02, 1.158, -5.325], [0.0, 4.634, -5.325], [-2.007, 1.158, -5.325], [-6.02, -1.158, -4.506], [-2.007, 5.793, -4.506], [-4.013, 2.317, -4.506], [-8.027, 2.317, -4.506], [0.0, 2.317, -4.506], [-6.02, -1.158, -2.048], [-2.007, 5.793, -2.048], [-4.013, 2.317, -2.048], [-8.027, 2.317, -2.048], [0.0, 2.317, -2.048], [-4.013, 0.0, -1.229], [0.0, 6.951, -1.229], [-2.007, 3.476, -1.229], [-6.02, 3.476, -1.229], [-8.027, 0.0, -1.229], [-4.013, 0.0, 1.229], [0.0, 6.951, 1.229], [-2.007, 3.476, 1.229], [-6.02, 3.476, 1.229], [-8.027, 0.0, 1.229], [-2.007, 1.158, 2.048], [-8.027, -2.317, 2.048], [0.0, 4.634, 2.048], [-4.013, 4.634, 2.048], [-6.02, 1.158, 2.048], [-2.007, 1.158, 4.506], [-8.027, -2.317, 4.506], [0.0, 4.634, 4.506], [-4.013, 4.634, 4.506], [-6.02, 1.158, 4.506], [0.0, 2.317, 5.325], [-6.02, -1.158, 5.325], [-8.027, 2.317, 5.325], [-2.007, 5.793, 5.325], [-4.013, 2.317, 5.325], [-4.066, 2.47, 7.7], [-7.983, 2.482, 7.744], [-0.07, 2.46, 7.8], [-2.015, 5.854, 7.836], [-6.042, -1.128, 7.844], [-8.035, 0.174, 8.549], [-4.041, 0.183, 8.51], [-6.004, 3.504, 8.831], [-10.035, 3.602, 8.642], [-2.105, 3.528, 8.781], [-0.846, 4.752, 10.897], [-7.582, 1.219, 10.792], [-4.199, 1.223, 10.783], [-0.841, 1.243, 10.83], [-7.581, -2.193, 10.917], [-4.2, 4.74, 10.902], [-5.905, 2.993, 11.696], [-2.502, 2.998, 11.722], [-9.244, 2.998, 11.839], [-9.224, -0.491, 11.896], [-2.543, -0.497, 11.903], [-5.872, -0.502, 11.906], [-0.878, 4.746, 13.662], [-0.86, 1.264, 13.64], [-7.578, 1.254, 13.613], [-7.554, -2.213, 13.664], [-4.217, 1.248, 13.603], [-4.218, 4.75, 13.653], [-5.885, 2.998, 14.288], [-2.541, 3.0, 14.288], [-9.234, 3.002, 14.315], [-9.227, -0.475, 14.336], [-2.548, -0.469, 14.336], [-5.886, -0.467, 14.331], [-4.221, -0.457, 15.402], [-4.227, 2.994, 15.391], [-7.572, -0.459, 15.41], [-7.563, 2.992, 15.405], [-0.886, 3.001, 15.409], [-0.877, -0.464, 15.414], [-5.896, -2.213, 16.09], [-5.891, 1.278, 16.085], [-9.238, -2.209, 16.096], [-9.238, 1.27, 16.096], [-2.549, 1.278, 16.087], [-2.554, 4.738, 16.094], [-4.227, -0.448, 17.899], [-4.223, 3.029, 17.902], [-7.574, -0.448, 17.902], [-7.567, 3.028, 17.909], [-0.882, 3.029, 17.906], [-0.879, -0.447, 17.906], [-5.896, -2.181, 18.607], [-5.896, 1.292, 18.604], [-9.24, -2.181, 18.611], [-9.242, 1.293, 18.611], [-2.553, 1.292, 18.605], [-2.553, 4.769, 18.608], [-4.227, 4.77, 19.665], [-4.227, 1.295, 19.666], [-7.574, -2.182, 19.67], [-7.574, 1.291, 19.668], [-0.882, 1.295, 19.673], [-0.884, 4.769, 19.669], [-5.901, 3.034, 20.367], [-5.896, -0.44, 20.371], [-9.245, 3.034, 20.373], [-9.24, -0.442, 20.38], [-2.554, -0.444, 20.371], [-2.554, 3.035, 20.373], [-4.226, 4.787, 22.177], [-4.23, 1.303, 22.182], [-7.577, -2.173, 22.19], [-7.573, 1.313, 22.186], [-0.885, 1.296, 22.192], [-0.88, 4.789, 22.184], [-5.9, 3.05, 22.866], [-5.896, -0.436, 22.865], [-9.247, 3.057, 22.886], [-9.244, -0.443, 22.875], [-2.548, -0.42, 22.874], [-2.558, 3.032, 22.864]]}}], "notes_on_the_results": {"notes": ["at electron barriers under 0.28 eV the Fermi level is inside r²SCAN's own conduction band, whose electrons may hold the barrier up", "at hole barriers under 0.02 eV the Fermi level is inside r²SCAN's own valence band, whose holes may hold the barrier up", "the search could add or remove atoms at the chemical potentials given, as if from a reservoir, and the interface energy includes what that gained; had the two crystals been their only source, with pure elements left over, the same cells would give 1.93 J/m², or less if those elements reacted in turn"]}, "run_times": ["structure search with the learned potential PET-MAD, 2 runs (92 to 156 atoms): 559 to 835 s each on 16 vCPUs (AMD EPYC).", "r²SCAN relaxation in our DFT code, 2 runs (92 to 156 atoms): 76 to 565 s each on 16 vCPUs (AMD EPYC).", "r²SCAN single point in our DFT code (92 atoms): 307 s on 16 vCPUs (Intel Xeon).", "r²SCAN single point in our DFT code (156 atoms): 187 s on 16 vCPUs (AMD EPYC)."]}